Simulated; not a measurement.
{"formula": "Ca2CrF6", "space_group": "P2_1/c", "property": "magnetic ordering temperature, exchange couplings and magnons", "method": {"name": "r²SCAN+U (U = 1 eV on Cr) fit to collinear orders' energies, with a classical Monte Carlo", "program": "The DFT code and UppASD 6.0.2", "known_error": "On oxides and fluorides with a U it was mostly too low, and came within a quarter of the measured ordering temperature for 7 of 9 in our first test but only 1 of 11 in a second, where it gave 0.1 to 2 times the measured one, and it was far too high for a ferromagnetic iodide."}, "notes": ["These values belong to the calculated collinear order, which may well not be the real one, and another order would have others.", "The couplings are from the energies of collinear orders, with the relaxed crystal held. 17 runs were made, in cells of up to 36 atoms. The k-meshes have 18 to 36 points.", "The Curie–Weiss temperature is much rougher than an ordering temperature, and can have the wrong sign where couplings compete.", "A coupling's neighbours are the number of such pairs that an atom of its first site has, on average.", "With the same couplings, quantum spins S would have mean-field and Curie–Weiss temperatures (S + 1)/S times as large as these classical ones.", "With a U the couplings and magnons may still be too strong. Classical spins order too low, which can hide that in the temperature.", "The remaining notes are on the crystal's structure and ground state.", "In our tests on five chlorides and bromides, the gap in r²SCAN with a U was up to 1.5 eV too narrow. We have tested no fluoride, whose gap may be several eV too narrow.", "r²SCAN+U can choose the wrong magnetic order, or give one to a crystal that really has none."], "caution": "The crystal's structure or ground state is in some doubt; see the notes after the results.", "values": {"curie_temperature_K": 0.99, "mean_field_temperature_K": 1.3, "curie_weiss_temperature_K": 1.3, "model_keeps_the_order": true, "magnon_bandwidth_meV": 0.25, "spin_wave_stiffness_meV_Å2": 0.91, "exchange_stiffness_pJ_per_m": 0.01, "mean_spins_with_what_they_induce_μB": {"Cr": 4.0}, "chief_couplings": [{"pair": "Cr–Cr", "distance_Å": 5.48, "neighbours": 2, "J_meV": 0.04}, {"pair": "Cr–Cr", "distance_Å": 5.73, "neighbours": 2, "J_meV": 0.0}, {"pair": "Cr–Cr", "distance_Å": 5.96, "neighbours": 4, "J_meV": 0.02}, {"pair": "Cr–Cr", "distance_Å": 6.3, "neighbours": 4, "J_meV": 0.03}, {"pair": "Cr–Cr", "distance_Å": 7.93, "neighbours": 2, "J_meV": 0.0}]}, "structure": {"cell": {"a": 5.729, "b": 5.479, "c": 10.597, "beta": 118.27}, "sites": [["Ca", "4e", 0.3161, 0.0499, 0.8042], ["Cr", "2a", 0, 0, 0], ["F", "4e", 0.0176, 0.1601, 0.1749], ["F", "4e", 0.3259, 0.1602, 0.018], ["F", "4e", 0.3351, 0.7289, 0.1622]], "relaxed_in": "r²SCAN+U (U = 1 eV on Cr)", "starting_structure": "a calculated one from the Alexandria database"}, "ground_state": {"method": "r²SCAN+U", "program": "dft", "energy_above_hull_meV_per_atom": 113, "magnetic_order": "ferromagnetic", "kind_of_order_is_decided_in_this_method": false}, "notes_on_the_results": {"notes": ["They are fitted to E = −Σ J e·e over pairs of unit vectors, so a positive J favours parallel spins. There are 6 couplings, out to 9.4 Å, which take in those of longer bonds. Of the couplings, 1 is too small to tell from none, and taken as none. The fit has no separate term for one bond within that reach, at 7.93 Å, so its coupling is either missing or taken in by others. The fit misses the energies by 0.00 meV per spin, where those energies span 0.24 meV per spin.", "All of one atom's couplings add up to: Cr +0.33 meV.", "In the model this order is stable against every small turn, so no spiral, canting or other order lies lower.", "The magnons are from linear spin-wave theory without anisotropy. Their stiffness is the geometric mean of three principal values that run from 0.49 to 1.4 meV Å².", "The remaining notes are on the crystal's structure and ground state.", "The magnetic order is undecided, since the lowest states are too close to rank with confidence."]}, "run_times": {"this_property": ["r²SCAN+U single point, 16 runs (spin-polarised): from 9 s (18 atoms, 36 k-points) to 39 s (36 atoms, 18 k-points) on 16 vCPUs, summing to 6.0 min.", "r²SCAN+U single point (18 atoms, 36 k-points, spin-polarised): 18 s on 4 vCPUs (Intel Xeon).", "UppASD, classical Heisenberg Monte Carlo temperature scan with the model's ground state and spin waves (2 spins and 14 couplings per cell, supercells of some thousands of spins): 23 s on 16 vCPUs (AMD EPYC).", "Together these used 1.7 vCPU-hours."]}}